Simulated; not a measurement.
{"formula": "FeSc2S4", "space_group": "Fd-3m", "property": "shifts of the vibrations at Γ with pressure", "method": {"name": "harmonic modes at Γ, from force constants by displacements in r²SCAN, in cells with 1% less and more volume, with the shape and atoms relaxed, in the same magnetic order", "program": "The DFT code, with our own scripts for the modes and their slopes", "known_error": "We haven't tested a magnet's slopes against measurement, but in 14 insulators without moments, half of 62 measured slopes, all under 10 cm⁻¹ per GPa, were met within 0.4."}, "notes": ["A Grüneisen parameter is −d ln ν/d ln V, and a slope is that times the frequency over the bulk modulus, both at zero pressure and 0 K.", "In our tests, two codes' Grüneisen parameters differed by up to 0.15 for lines above 170 cm⁻¹, and mostly by up to 0.4 for those from 90 to 150, and none under 90 was compared. For a line near 90 cm⁻¹ that pressure softens fast, they were −5.9 and −4.4.", "Polar modes are taken at their transverse frequencies.", "The magnetic order lowers the symmetry, and so splits some lines. Their means are given.", "The remaining notes are on the crystal's structure and ground state.", "r²SCAN can choose the wrong magnetic order, or give one to a crystal that really has none."], "caution": "Some of these results are doubtful; see the notes after them.", "structure": {"origin_choice": 2, "cell": {"a": 10.501}, "sites": [["Fe", "8a", 0.125, 0.125, 0.125], ["Sc", "16d", 0.5, 0.5, 0.5], ["S", "32e", 0.2544, 0.2544, 0.2544]], "relaxed_in": "r²SCAN", "starting_structure": "a measured one from the Crystallography Open Database"}, "values": {"highest_mode_slope_cm-1_per_GPa": 7.1, "highest_mode_gruneisen_parameter": 1.54, "least_gruneisen_parameter_of_modes_from_50_cm-1": -0.9, "modes": [{"frequency_cm-1": 97, "symmetry": "T2u", "allowed_in": "neither Raman nor infrared", "gruneisen_parameter": -0.9, "slope_cm-1_per_GPa": -1.1, "kinetic_energy_and_motion": "Sc 61%, S 39%"}, {"frequency_cm-1": 119, "symmetry": "T1u", "allowed_in": "infrared", "gruneisen_parameter": 0.0, "slope_cm-1_per_GPa": 0.1, "kinetic_energy_and_motion": "Fe 42%, S 32%, Sc 26%"}, {"frequency_cm-1": 143, "symmetry": "T2g", "allowed_in": "Raman", "gruneisen_parameter": 1.0, "slope_cm-1_per_GPa": 1.7, "kinetic_energy_and_motion": "Fe 83%, S 17%"}, {"frequency_cm-1": 152, "symmetry": "Eu", "allowed_in": "neither Raman nor infrared", "gruneisen_parameter": 0.0, "slope_cm-1_per_GPa": -0.1, "kinetic_energy_and_motion": "Sc 75%, S 25%"}, {"frequency_cm-1": 206, "symmetry": "T1g", "allowed_in": "neither Raman nor infrared", "gruneisen_parameter": 1.1, "slope_cm-1_per_GPa": 2.8, "kinetic_energy_and_motion": "S 100%"}, {"frequency_cm-1": 209, "symmetry": "Eg", "allowed_in": "Raman", "gruneisen_parameter": 1.01, "slope_cm-1_per_GPa": 2.6, "kinetic_energy_and_motion": "S 100%"}, {"frequency_cm-1": 232, "symmetry": "T1u", "allowed_in": "infrared", "gruneisen_parameter": 1.79, "slope_cm-1_per_GPa": 5.2, "kinetic_energy_and_motion": "Sc 56%, S 44%"}, {"frequency_cm-1": 243, "symmetry": "T2u", "allowed_in": "neither Raman nor infrared", "gruneisen_parameter": 1.89, "slope_cm-1_per_GPa": 5.8, "kinetic_energy_and_motion": "S 61%, Sc 39%"}, {"frequency_cm-1": 261, "symmetry": "T1u", "allowed_in": "infrared", "gruneisen_parameter": 1.82, "slope_cm-1_per_GPa": 6.0, "kinetic_energy_and_motion": "Fe 37%, Sc 35%, S 28%; stretches Fe–S"}, {"frequency_cm-1": 265, "symmetry": "T2g", "allowed_in": "Raman", "gruneisen_parameter": 1.27, "slope_cm-1_per_GPa": 4.2, "kinetic_energy_and_motion": "S 94%"}, {"frequency_cm-1": 268, "symmetry": "Eu", "allowed_in": "neither Raman nor infrared", "gruneisen_parameter": 1.75, "slope_cm-1_per_GPa": 5.9, "kinetic_energy_and_motion": "S 75%, Sc 25%"}, {"frequency_cm-1": 288, "symmetry": "A2u", "allowed_in": "neither Raman nor infrared", "gruneisen_parameter": 0.67, "slope_cm-1_per_GPa": 2.4, "kinetic_energy_and_motion": "Sc 52%, S 48%"}, {"frequency_cm-1": 317, "symmetry": "T2g", "allowed_in": "Raman", "gruneisen_parameter": 1.91, "slope_cm-1_per_GPa": 7.6, "kinetic_energy_and_motion": "S 89%; stretches Fe–S"}, {"frequency_cm-1": 330, "symmetry": "T1u", "allowed_in": "infrared", "gruneisen_parameter": 1.61, "slope_cm-1_per_GPa": 6.7, "kinetic_energy_and_motion": "Sc 50%, S 50%"}, {"frequency_cm-1": 356, "symmetry": "A1g", "allowed_in": "Raman", "gruneisen_parameter": 1.31, "slope_cm-1_per_GPa": 5.8, "kinetic_energy_and_motion": "S 100%; stretches Fe–S"}, {"frequency_cm-1": 366, "symmetry": "A2u", "allowed_in": "neither Raman nor infrared", "gruneisen_parameter": 1.54, "slope_cm-1_per_GPa": 7.1, "kinetic_energy_and_motion": "S 52%, Sc 48%"}], "bulk_modulus_GPa": 79}, "ground_state": {"method": "r²SCAN", "program": "dft", "energy_above_hull_meV_per_atom": 29, "magnetic_order": "antiferromagnetic"}, "notes_on_the_results": {"notes": ["Its harmonic spectrum, by frozen waves, isn't settled, since shifts of the atoms by about 0.003 Å changed the energy or the moments by more than harmonic forces allow. So its stability isn't known, and the same may have spoilt the numbers here.", "The remaining notes are on the crystal's structure and ground state.", "In its magnetic order, a distortion strains the crystal by up to 0.5% and shifts atoms by up to 0.02 Å, which is averaged out in the structure that is given.", "Calculated moments can open a gap as narrow as this crystal's in one that is really a metal, as r²SCAN's do in TaSe₂, though a real gap may also be wider."]}, "run_times": {"this_property": ["r²SCAN relaxation in a fixed cell, 6 runs (28 atoms, 72 k-points, spin-polarised): from 39 s (1 step) to 96 s (4 steps) on 16 vCPUs (AMD EPYC), summing to 7.3 min.", "r²SCAN finite-difference Γ-point phonons with their ground state, 3 runs (28 atoms, 72 k-points, spin-polarised): 24 to 26 min each on 16 vCPUs (AMD EPYC), summing to 74 min.", "Together these used 22 vCPU-hours."]}}